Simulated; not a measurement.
{"formula": "VMoNi4", "space_group": "C2/m", "property": "orbital make-up of the electronic states", "method": {"name": "r²SCAN, with Löwdin's projections of the states", "program": "our DFT code", "known_error": "In our tests on 61 crystals, our DFT code and VASP agreed within 0.05 eV on a centre and 1 point on a share nine times in ten, but another choice of orbitals often changes a share by 10 to 60% of itself, and typically moves a centre by 0.1 eV, or by 0.3 for an early metal's d and 0.7 for a metal's p."}, "notes": ["Our DFT code projects the states on free atoms' orbitals, made orthogonal by Löwdin's method, and our own script averages over energy, so counts and shares are approximate.", "A shell's centre is the mean energy of the middle 80% of its filled states, over all its element's atoms, and its marks are the means around their 10% and 90% points. Its count includes its share of the bonds, so a formally empty shell has one too.", "Energies are from the Fermi level, and states are counted down to −12 eV, or −17 for V 3d and Mo 4d. A shell may have gaps between its marks, so its centre is a mean and needn't be a level. Weight in a distant band can pull a mark far out, and the centre too.", "Densities of states are of both spins, and are converged to about 5%, except beside narrow peaks and in dips. Those at the Fermi level are averaged over about 0.1 eV, so beside a steep edge they take in its tail.", "The rest of the states lies in shells that aren't named, such as most elements' outer s, or in no orbital, as between the atoms. Most metals' empty p shells aren't projected on, so their neighbours' counts and shares take in part of that weight."], "values": {"filled_shells": {"V 3d": {"electrons_per_atom": 3.9, "centre_eV": -2.29, "lower_mark_eV": -4.6, "upper_mark_eV": -0.4}, "Mo 4d": {"electrons_per_atom": 5.4, "centre_eV": -3.15, "lower_mark_eV": -5.1, "upper_mark_eV": -0.7}, "Ni 3d": {"electrons_per_atom": 8.8, "centre_eV": -2.25, "lower_mark_eV": -4.0, "upper_mark_eV": -0.8}}, "states_at_the_fermi_level_per_eV_per_atom": 0.7, "mean_states_per_eV_per_atom_in_ranges_from_the_fermi_level": {"−1.5 to 0 eV": 1.49, "−0.3 to 0 eV": 0.77, "0 to 0.3 eV": 0.69, "0 to 1.5 eV": 0.9}, "shares_at_the_fermi_level_percent": {"Ni 3d": 53, "V 3d": 20, "Mo 4d": 18, "the rest": 10}, "states_at_the_fermi_level_per_eV_per_atom_of_its_element": {"V 3d": 0.82, "Mo 4d": 0.74, "Ni 3d": 0.55}}, "structure": {"cell": {"a": 7.995, "b": 3.605, "c": 5.076, "beta": 108.6}, "sites": [["V", "2a", 0, 0, 0], ["Mo", "2c", 0, 0, 0.5], ["Ni", "4i", 0.3297, 0, 0.1625], ["Ni", "4i", 0.3321, 0, 0.6688]], "relaxed_in": "r²SCAN", "starting_structure": "a calculated one from the Alexandria database"}, "ground_state": {"method": "r²SCAN", "program": "our DFT code", "energy_above_hull_meV_per_atom": 21, "magnetic_order": "none"}, "notes_on_the_results": {"notes": ["Within 1.5 eV of the Fermi level the density of states, per eV and atom and averaged over about 0.1 eV, is highest (2.48) at −1.10 eV. Within 1.5 eV of the Fermi level it is lowest (0.44) at +0.75 eV."]}, "run_times": {"this_property": ["Our DFT code, r²SCAN single point with density of states (6 atoms, 968 k-points, 5,600-point k-mesh for the density of states): 36 s on 16 vCPUs (AMD EPYC)."]}}